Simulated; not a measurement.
{"formula": "SnGeO3", "space_group": "P2_1/c", "property": "surface energy and band edges", "of": {"face": "(1 0 0)", "termination": "O, with Ge at 1.00 Å beneath it as cut"}, "method": {"name": "r²SCAN+rVV10 on a slab, with HSE06 for the band edges that are marked so", "program": "dft", "known_error": "In our tests on ten faces, ionisation energies were on average 0.4 eV off in HSE06 and 0.8 in r²SCAN, and up to 1.1 and 1.7 too low (MgO), and seven faces' affinities 0.3 and 0.4 eV off on average, and up to 0.9 and 1.2; the surface energy is untested."}, "notes": ["Layers, chains or molecules can stay where the learned potential left them, with forces under the limit, so the outer atoms' moves are unsure.", "The cut breaks no bond between nearest neighbours.", "The slab is bare and stoichiometric. A learned potential (PET-OMat) chose its cut and starting positions, from which r²SCAN+rVV10 relaxed it, with its middle held. A reconstruction may have been missed.", "The values leave out spin–orbit coupling.", "The remaining notes are on the crystal's structure and ground state.", "The gap in r²SCAN+rVV10 is typically 20 to 30% too narrow, by our tests."], "caution": "The crystal's structure or ground state is in some doubt; see the notes after the results.", "structure": {"cell": {"a": 6.874, "b": 9.084, "c": 5.8, "beta": 104.42}, "sites": [["Sn", "4e", 0.1307, 0.0793, 0.2857], ["Ge", "4e", 0.2852, 0.7367, 0.5172], ["O", "4e", 0.1024, 0.6236, 0.9642], ["O", "4e", 0.1573, 0.5687, 0.4745], ["O", "4e", 0.435, 0.7427, 0.8121]], "relaxed_in": "r²SCAN+rVV10", "starting_structure": "a calculated one from the Alexandria database", "slab": {"atoms": 60, "thickness_A": 20.0, "surface_cell": {"a": 5.8, "b": 9.08, "gamma": 90.0}}}, "values": {"surface_energy_J_per_m2": 0.1, "cleavage_energy_meV_per_A2": 12.5, "ionisation_energy_eV": 6.07, "electron_affinity_eV": 3.88, "ionisation_energy_hse06_eV": 6.4, "electron_affinity_hse06_eV": 3.54, "gap_at_face_eV": 2.19, "tensile_surface_stress_averaged_over_directions_N_per_m": 0.0, "outer_atoms_move_out_from_slab_middle_A": {"O": -0.01}}, "ground_state": {"method": "r²SCAN+rVV10", "program": "dft", "energy_above_hull_meV_per_atom": 128, "magnetic_order": "none"}, "notes_on_the_results": {"notes": ["The remaining notes are on the crystal's structure and ground state.", "Another structure of this formula, one from OQMD in space group R-3, lies 106 meV per atom below the crystal."]}, "run_times": {"this_property": ["The learned potential PET-OMat, first guess at the structure, which DFT may not use (20 atoms): 9 s on 4 vCPUs (AMD EPYC).", "The learned potential PET-OMat, screening and relaxations of candidate slabs, 3 runs (at most 128 atoms): from 2.4 min (1 face) to 9.0 min (16 faces) on 16 vCPUs, summing to 14 min.", "r²SCAN+rVV10 relaxation in a fixed cell, 6 runs (cell with vacuum): from 11 s (40 atoms, 6 k-points, 5 steps) to 3.2 min (120 atoms, 3 k-points, 7 steps) on 16 vCPUs, summing to 5.8 min.", "r²SCAN+rVV10 single point, 10 runs: from 10 s (40 atoms, 6 k-points, cell with vacuum) to 62 s (60 atoms, 8 k-points, cell with vacuum) on 16 vCPUs, summing to 4.5 min.", "r²SCAN+rVV10 single point, 2 runs (20 atoms): 26 s (48 k-points) and 28 s (40 k-points) on 4 vCPUs (Intel Xeon).", "r²SCAN+rVV10 single point with band energies, 3 runs (cell with vacuum): from 70 s (60 atoms, 12 k-points, bands at 18 k-points) to 98 s (120 atoms, 8 k-points, bands at 14 k-points) on 16 vCPUs, summing to 4.3 min.", "r²SCAN+rVV10 single point with band energies, 2 runs (20 atoms, bands at 1 k-point): 21 s (24 k-points) and 26 s (36 k-points) on 4 vCPUs (Intel Xeon).", "HSE06 single point with band energies (20 atoms, 36 k-points, bands at 1 k-point): 33 s on 16 vCPUs (AMD EPYC).", "HSE06 single point, 3 runs (cell with vacuum): from 2.2 min to 2.5 min (both of those: 40 atoms, 6 k-points) on 16 vCPUs, summing to 7.1 min.", "Together these used 9.9 vCPU-hours.", "These runs were for 3 cuts of its faces together."]}}